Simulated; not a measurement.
{"formula": "Co4Ni2Ir3", "space_group": "C2/m", "property": "magnetic ground state among collinear orders", "method": {"name": "r²SCAN", "program": "dft", "known_error": "On metals of V to Ni other than oxides and halides in our tests, it told rightly whether a magnet has a net moment or is an antiferromagnet in 82 of 96, made strong magnets' net moments 14% too large on average, and gave moments to 13 of 22 that have no magnetic order. Its competing phases and elements may have used any of our builds. Put on one zero, their energies agreed within 0.13 meV per atom in nine of ten, but about one magnetic run in fifty ended in another state."}, "notes": ["The moments are spins alone, and a site's is that within a sphere whose radius is about 0.4 of its atom's shortest bond.", "A label such as Co1 counts that element's sites, in the structure's order.", "The values with spin–orbit coupling rest on a further run, with no atom moved and the spins started along c. All the others leave it out.", "Moments that are too large can reverse the polarisation's sign, as they do in iron.", "r²SCAN puts the magnetic metals Cr, Fe and Co too low in energy beside many of their compounds, so one that has been made can seem unstable, most of all where that element is among its competing phases.", "In our tests r²SCAN made most magnetic metals' net moments too large, a few by over half. A weak moment can be several times too large, and even a large one may not be real."], "caution": "Some of these results are doubtful; see the notes after them.", "structure": {"cell": {"a": 10.675, "b": 3.694, "c": 5.819, "beta": 108.53}, "sites": [["Co", "4i", 0.1143, 0, 0.6698], ["Co", "4i", 0.3239, 0, 0.9939], ["Ni", "4i", 0.2247, 0, 0.3343], ["Ir", "2a", 0, 0, 0], ["Ir", "4i", 0.4428, 0, 0.6626]], "relaxed_in": "r²SCAN", "starting_structure": "a calculated one from the Alexandria database"}, "values": {"magnetic_order": "ferromagnetic", "kind_of_order_is_decided_in_this_method": true, "net_moment_μB_per_formula_unit": 10.43, "magnetisation_T": 1.12, "site_moments_μB": {"Co1": 1.99, "Co2": 2.08, "Ni": 0.75, "Ir1": 0.39, "Ir2": 0.49}, "spin_polarisation_at_fermi_level_percent": -41, "with_spin_orbit": {"sizes_of_spin_moments_μB": {"Co": 2.02, "Ni": 0.72, "Ir": 0.41}, "net_spin_moment_μB_per_formula_unit": 10.12}, "without_it_on_the_same_k_points": {"sizes_of_spin_moments_μB": {"Co": 2.03, "Ni": 0.74, "Ir": {"from": 0.38, "to": 0.48}}, "net_spin_moment_μB_per_formula_unit": 10.34}, "list_of_orders": [{"order": "parallel spins", "energy_meV_per_magnetic_atom": 0}, {"order": "spins opposed in none of the Co1–Co2 pairs at 2.43 Å, none of the Co2–Co2 pairs at 2.45 Å, none of the Co1–Ni pairs at 2.58 Å and all of the Co1–Co1 pairs at 2.61 Å", "energy_meV_per_magnetic_atom": 32}, {"order": "spins opposed in none of the Co1–Co2 pairs at 2.43 Å, none of the Co2–Co2 pairs at 2.45 Å, all of the Co1–Ni pairs at 2.58 Å and none of the Co1–Co1 pairs at 2.61 Å (0.5 μB on Ni)", "energy_meV_per_magnetic_atom": 34}, {"order": "spins opposed in all of the Co1–Co2 pairs at 2.43 Å, half of the Co2–Co2 pairs at 2.45 Å, none of the Co1–Ni pairs at 2.58 Å and none of the Co1–Co1 pairs at 2.61 Å (0.4 μB on Ni)", "energy_meV_per_magnetic_atom": 146}]}, "ground_state": {"method": "r²SCAN", "program": "dft", "energy_above_hull_meV_per_atom": 59}, "notes_on_the_results": {"notes": ["By their coarse meshes of k-points, the list's energies can be several meV off.", "The polarisation is averaged over about 0.1 eV, and is negative since it favours the minority spin.", "This is the lowest state found from 36 collinear starts. The list's distances and energies, per Co or Ni atom, are from rougher runs with fewer k-points, on the structure relaxed from parallel spins. With the two compared states relaxed and with the full k-points, the best other state lies 27 meV per Co or Ni atom higher. The list leaves out further states, from +51 up."]}}